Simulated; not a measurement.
{"formula": "Cs2CdCl4", "space_group": "I4/mmm", "property": "infrared spectrum", "method": {"name": "r²SCAN+rVV10, from the harmonic vibrations at Γ and the Born charges, with the response to a field in r²SCAN", "program": "dft", "known_error": "In our tests of r²SCAN on 200 measured infrared and Raman lines of 41 crystals, half of the frequencies were within 1.6% and nine in ten within 7%, soft ones worst, but no intensity was compared with a measurement."}, "notes": ["By symmetry, the optical modes are 2A1g + 2Eg, seen in Raman spectra alone; 3A2u + 4Eu, seen in infrared spectra alone; and B2u, seen in neither.", "Only a few kinds of bond are examined in naming a mode's motion, so it may also stretch others.", "The lines are at their harmonic, transverse frequencies. Stability away from Γ wasn't calculated. Intensities are areas, averaged over directions and for a mole of the formula as it's written. A relative one has the largest as 100, and is null where symmetry forbids the line. Brackets give the direction of the field that is absorbed. Only the main shares of the kinetic energy are given.", "The remaining notes are on the crystal's structure and ground state.", "The gap of a halide in r²SCAN+rVV10 is typically 25 to 35% too narrow, by our tests."], "caution": "Some of these results are doubtful; see the notes after them.", "structure": {"cell": {"a": 5.232, "c": 16.853}, "sites": [["Cs", "4e", 0, 0, 0.358], ["Cd", "2a", 0, 0, 0], ["Cl", "4c", 0, 0.5, 0], ["Cl", "4e", 0, 0, 0.1545]], "relaxed_in": "r²SCAN+rVV10", "starting_structure": "a measured one from the Crystallography Open Database"}, "values": {"infrared_active_lines": 7, "strongest_line_cm-1": 249, "its_intensity_km_per_mol": 211, "total_intensity_km_per_mol": 815, "highest_polar_longitudinal_frequency_cm-1": 269, "lines": [{"frequency_cm-1": 45, "symmetry": "Eg", "relative_intensity": null, "raman_active": true, "kinetic_energy": "Cs 96%"}, {"frequency_cm-1": 55, "symmetry": "Eu (⊥ c)", "relative_intensity": 7, "raman_active": false, "kinetic_energy": "Cd 44%, Cs 41%"}, {"frequency_cm-1": 75, "symmetry": "A1g", "relative_intensity": null, "raman_active": true, "kinetic_energy": "Cs 100%"}, {"frequency_cm-1": 82, "symmetry": "A2u (∥ c)", "relative_intensity": 8, "raman_active": false, "kinetic_energy": "Cs 44%, Cd 43%"}, {"frequency_cm-1": 89, "symmetry": "Eu (⊥ c)", "relative_intensity": 82, "raman_active": false, "kinetic_energy": "Cl 80%, Cd 19%"}, {"frequency_cm-1": 92, "symmetry": "Eg", "relative_intensity": null, "raman_active": true, "kinetic_energy": "Cl 96%"}, {"frequency_cm-1": 108, "symmetry": "B2u", "relative_intensity": null, "raman_active": false, "kinetic_energy": "Cl 100%"}, {"frequency_cm-1": 110, "symmetry": "Eu (⊥ c)", "relative_intensity": 82, "raman_active": false, "kinetic_energy": "Cl 89%"}, {"frequency_cm-1": 126, "symmetry": "A2u (∥ c)", "relative_intensity": 41, "raman_active": false, "kinetic_energy": "Cl 79%, Cd 16%"}, {"frequency_cm-1": 201, "symmetry": "A1g", "relative_intensity": null, "raman_active": true, "kinetic_energy": "Cl 100%", "motion": "stretches Cd–Cl"}, {"frequency_cm-1": 211, "symmetry": "A2u (∥ c)", "relative_intensity": 68, "raman_active": false, "kinetic_energy": "Cl 80%, Cd 20%", "motion": "stretches Cd–Cl"}, {"frequency_cm-1": 249, "symmetry": "Eu (⊥ c)", "relative_intensity": 100, "raman_active": false, "kinetic_energy": "Cl 89%", "motion": "stretches Cd–Cl"}]}, "ground_state": {"method": "r²SCAN+rVV10", "program": "dft", "energy_above_hull_meV_per_atom": 0, "magnetic_order": "none"}, "notes_on_the_results": {"notes": ["The second strongest line, at 89 cm⁻¹, is 82% as strong as the strongest, so a small error could make them change places.", "The Born charges, as means over directions and each element's atoms, are 1.28 for Cs, 2.47 for Cd and −1.26 for Cl. A line's dipole needn't follow from the mean Born charges, since their principal values run from −2.04 to −0.81 for Cl.", "The remaining notes are on the crystal's structure and ground state.", "Learned potentials relaxed some other structures of this formula and put them higher, and DFT didn't calculate them, so one may still be lower."]}, "run_times": {"this_property": ["r²SCAN+rVV10 finite-difference Γ-point phonons with their ground state (7 atoms, 36 k-points): 15 s on 16 vCPUs (AMD EPYC).", "r²SCAN DFPT permittivity and Born charges with their ground state (7 atoms, 36 k-points, further k-points of its own for the field's response): 17 s on 4 vCPUs (AMD EPYC).", "Together these used 5.1 vCPU-minutes."]}}